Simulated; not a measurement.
{"formula": "Sc5NiPd4", "space_group": "P4/mmm", "property": "surface energy and work function", "of": {"face": "(1 1 0)", "termination": "Sc5NiPd4, with Sc5NiPd4 at 2.30 Å beneath it as cut"}, "method": {"name": "r²SCAN on a slab", "program": "dft", "known_error": "In our r²SCAN tests, work functions were 0.2 eV too low on average and up to 0.7 (37 faces of 16 crystals), and five elements' mean surface energies within 21% of measurement; compounds' are untested."}, "notes": ["The slab has no spin, so any moment that Ni would take up at the face is left out.", "The surface stress is rough: in our test on one face of a metal, it went from 0.8 to 1.9 N/m with the mesh and the thickness.", "The cut breaks 21.2 Sc–Pd (2.84 to 2.85 Å), 13.2 Sc–Sc (3.26 Å), 10.6 Pd–Pd (3.26 Å) and 5.3 Sc–Ni (2.76 Å) bonds per nm², for the two new faces together.", "The slab is bare and stoichiometric. A learned potential (PET-OMat) chose its cut and starting positions, from which r²SCAN relaxed it. A reconstruction may have been missed, and no other thickness was tried."], "structure": {"cell": {"a": 3.259, "c": 16.408}, "sites": [["Sc", "1a", 0, 0, 0], ["Sc", "2g", 0, 0, 0.2033], ["Sc", "2g", 0, 0, 0.407], ["Ni", "1d", 0.5, 0.5, 0.5], ["Pd", "2h", 0.5, 0.5, 0.102], ["Pd", "2h", 0.5, 0.5, 0.3045]], "relaxed_in": "r²SCAN", "starting_structure": "a calculated one from the Alexandria database", "slab": {"atoms": 50, "thickness_A": 11.5, "surface_cell": {"a": 4.61, "b": 16.41, "gamma": 90.0}}}, "values": {"surface_energy_J_per_m2": 1.3, "work_function_eV": 3.58, "tensile_surface_stress_averaged_over_directions_N_per_m": 1.6, "outer_atoms_move_out_from_slab_middle_A": {"Sc": {"least": -0.06, "greatest": 0.07}, "Ni": -0.38, "Pd": -0.21}}, "ground_state": {"method": "r²SCAN", "program": "dft", "energy_above_hull_meV_per_atom": 4, "magnetic_order": "none"}, "run_times": {"this_property": ["The learned potential PET-OMat, first guess at the structure, which DFT may not use (10 atoms): 8 s on 4 vCPUs (AMD EPYC).", "The learned potential PET-OMat, screening and relaxations of candidate slabs, 4 runs (at most 112 atoms): from 26 s (1 face) to 2.9 min (15 faces) on 16 vCPUs, summing to 4.3 min.", "r²SCAN relaxation in a fixed cell, 4 runs (cell with vacuum): from 20 s (10 atoms, 144 k-points, 5 steps) to 2.0 min (40 atoms, 36 k-points, 4 steps) on 16 vCPUs (Intel Xeon), summing to 3.8 min.", "r²SCAN single point, 5 runs: from 17 s (10 atoms, 1,156 k-points) to 2.5 min (40 atoms, 68 k-points, cell with vacuum) on 16 vCPUs (Intel Xeon), summing to 5.7 min.", "r²SCAN single point, 2 runs (10 atoms, 289 k-points, cell with vacuum): 51 to 59 s each on 4 vCPUs (Intel Xeon).", "Together these used 3.8 vCPU-hours.", "These runs were for 4 cuts of its faces together."]}}